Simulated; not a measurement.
{"reaction": "Bi(SH)3 → Bi(SH)2 + SH", "what": "Loss of SH from tris(sulfanyl)bismuth as a radical, in the gas", "ligands": {"SH": "sulfanyl"}, "about": "Each species is calculated as one uncharged molecule in vacuum, in its lowest form found, whatever its form in a real solid, liquid or vapour. Molecules are chosen to fill series, and some have never been made.", "series": ["Loss of SH from M(SH)3 as a radical, in the gas", "Loss of X from BiX3 as a radical, in the gas", "Loss of SH from Bi(SH)Z2 as a radical, in the gas"], "method": {"program": "The DFT code, in Gaussian basis sets, with all electrons and scalar relativity (X2C).", "structures": "Shapes, conformers and spins were searched with the learned potential OrbMol-v2. The lowest few of each spin were then relaxed in PBE0-D3(BJ), which also gave the harmonic vibrations. That used x2c-TZVPPall on C and H, and the energies' basis on other atoms.", "energies": "Single points on those structures, each with a search for lower electronic states, in x2c-TZVPPall (quadruple zeta from K on) with added diffuse functions, and with no counterpoise correction. Open shells are unrestricted, and so is a singlet where that lowers it. Each species has the spin that is lowest in ωB97M-V, which is the main method. ωB97M(2) is a double hybrid.", "CCSD(T)": "On restricted Hartree–Fock orbitals, in x2c-TZVPPall, plus MP2's change on going to x2c-QZVPPall with added diffuse functions. Hf to Hg instead have cc-pwCVTZ-PP and cc-pwCVQZ-PP, with core potentials. The valence is correlated, with any shells just under it, and the rest is frozen. It isn't extrapolated to a complete basis.", "thermal_terms": "An ideal gas at 1 bar, of rigid rotors with PBE0-D3(BJ)'s unscaled harmonic vibrations. The entropy of modes under about 100 cm⁻¹ is damped by Grimme's formula. Only one conformer counts, so entropies and free energies of floppy molecules are rough. All the methods share these terms, and the spin–orbit shift.", "charges_and_bond_orders": "Intrinsic charges and spin populations come from the DFT code's own form of intrinsic atomic orbitals, and bond orders are Wiberg–Mayer indices in similar orbitals.", "spin_orbit_coupling": "Its shift is that of self-consistent two-component PBE0, in a triple-zeta basis with spin–orbit core potentials on heavy atoms. A light degenerate radical has its first-order lowering instead, and a free F, Cl or Br atom has its hydride's shift plus that lowering (an atom's from the DFT code's built-in PBE atom)."}, "check_against_measurements": "This reaction counts as unchecked, as the check had too few cases like it. On 36 measured main-group bond enthalpies (nearly all to H, halogens or alkyls, and none of them to Ga or In), ωB97M-V is off by a mean of 10 kJ/mol (3.1%), and passes the marks that were set beforehand.", "check_of_the_search": "Of 139 random reactions that were searched again, with 2.5 times the effort and other random starts, 0 of 263 species and 2 of 32 saddles came out over 4 kJ/mol lower. The largest fall in a barrier was 41 kJ/mol (13%). The reaction enthalpies moved by a mean of 0.1 kJ/mol (0.04%). That leaves out 1 whose repeat hadn't ended.", "products_less_reactants": {"enthalpy_at_298_K_kJ_per_mol": {"ωB97M-V": 220.5, "PBE0-D3(BJ)": 226.6, "r²SCAN-D4": 222.1, "ωB97M(2)": 225.8, "CCSD(T)": 221.0}, "agreement": "The 5 values agree on its sign. They span 6 kJ/mol, or 3% of ωB97M-V's.", "its_parts_kJ_per_mol": {"ωB97M-V electronic energy": 242.8, "spin–orbit shift": -16.4, "PBE0-D3(BJ) zero-point energy": -8.4, "heating to 298 K": 2.5}, "PBE0-D3(BJ)_entropy_at_298_K_J_per_mol_K": 145, "ωB97M-V_Gibbs_energy_at_1_bar_kJ_per_mol": {"298 K": 177, "500 K": 147, "700 K": 118}, "D3(BJ)_dispersion's_part_of_PBE0's_value_kJ_per_mol": 9.4}, "the_broken_bond_in_PBE0-D3(BJ)": {"ligand": "SH", "distances_Å": {"Bi–S": 2.518}, "bond_order": 0.92, "relaxed_force_constant_N_per_m": 160, "ligand's_intrinsic_charge_e": -0.27, "ligand's_Bader_charge_e": -0.4, "electronic_energy_to_part_the_unrelaxed_fragments_kJ_per_mol": 249, "their_relaxation_afterwards_kJ_per_mol": {"the rest": -1, "the ligand": 0}}, "ceilings_on_the_rate": {"method": "A rough ceiling, as no path was searched: the equilibrium constant, times the rate at which the two products would rejoin if every collision of hard spheres 5 Å across did so, and at most kT/h. A barrier to rejoining, a change of spin or the need to line up makes the real rate lower, perhaps by powers of ten. It's the forward rate alone, in the high-pressure limit, so a small molecule at a reactor's pressure can be far slower, and a surface far faster. The rates aren't checked against measurements, and an error of 10 kJ/mol changes one 8-fold at 300 °C. The methods share their entropies, whose error can be tenfold too, and isn't in the spread.", "200 °C": {"log10_of_the_rate_per_s": {"ωB97M-V": -6.9, "PBE0-D3(BJ)": -7.5, "r²SCAN-D4": -7.0, "ωB97M(2)": -7.5, "CCSD(T)": -6.9}, "spread_across_methods_in_powers_of_ten": 0.7, "in_ωB97M-V": {"set_by": "the products' parting", "ΔH_kJ_per_mol": 220, "log10_of_the_prefactor_of_exp(−ΔH/RT)_per_s": 17.4}}, "300 °C": {"log10_of_the_rate_per_s": {"ωB97M-V": -2.6, "PBE0-D3(BJ)": -3.2, "r²SCAN-D4": -2.8, "ωB97M(2)": -3.1, "CCSD(T)": -2.7}, "spread_across_methods_in_powers_of_ten": 0.6, "in_ωB97M-V": {"set_by": "the products' parting", "ΔH_kJ_per_mol": 219, "log10_of_the_prefactor_of_exp(−ΔH/RT)_per_s": 17.3}}, "400 °C": {"log10_of_the_rate_per_s": {"ωB97M-V": 0.3, "PBE0-D3(BJ)": -0.2, "r²SCAN-D4": 0.2, "ωB97M(2)": -0.1, "CCSD(T)": 0.3}, "spread_across_methods_in_powers_of_ten": 0.5, "in_ωB97M-V": {"set_by": "the products' parting", "ΔH_kJ_per_mol": 218, "log10_of_the_prefactor_of_exp(−ΔH/RT)_per_s": 17.2}}}, "species": [{"species": "Bi(SH)3", "name": "tris(sulfanyl)bismuth", "formula": "H3BiS3", "spin": "singlet", "starts_relaxed": {"by the learned potential": 36, "by DFT, until clearly higher": 5}, "in_PBE0-D3(BJ)": {"bonds_to_the_centre": [{"ligand": "SH", "count": 3, "distances_Å": {"Bi–S": 2.518}, "bond_order": 0.92, "relaxed_force_constant_N_per_m": 160, "ligand's_intrinsic_charge_e": -0.27}], "angles_degrees": {"S–Bi–S": [92, 94, 100]}, "centre's_charge_e": {"intrinsic": 0.79, "Bader": 1.15}, "dipole_moment_D": 2.86, "highest_filled_level_eV": -7.17, "orbital_gap_eV": 5.47, "zero_point_energy_kJ_per_mol": 70.8, "entropy_at_298_K_J_per_mol_K": 401, "strongest_harmonic_infrared_bands_[cm⁻¹,km/mol]": [[170, 16], [208, 20], [307, 70], [327, 10], [648, 8]], "atoms_Å": "Bi 0.000 0.000 0.000; S 1.347 0.202 2.118; H 1.464 1.538 2.013; S 0.112 -2.508 0.057; H 1.454 -2.524 -0.030; S -2.326 0.089 0.954; H -1.972 -0.623 2.037"}}, {"species": "Bi(SH)2", "name": "bis(sulfanyl)bismuth", "formula": "H2BiS2", "spin": "doublet", "⟨S²⟩_in_ωB97M-V": 0.754, "starts_relaxed": {"by the learned potential": 32, "by DFT, until clearly higher": 5}, "in_PBE0-D3(BJ)": {"bonds_to_the_centre": [{"ligand": "SH", "count": 2, "distances_Å": {"Bi–S": 2.51}, "bond_order": 1.02, "relaxed_force_constant_N_per_m": 162, "ligand's_intrinsic_charge_e": -0.24}], "angles_degrees": {"S–Bi–S": [97]}, "centre's_charge_e": {"intrinsic": 0.49, "Bader": 0.77}, "centre's_intrinsic_spin_population": 0.91, "dipole_moment_D": 1.58, "highest_filled_level_eV": -5.76, "orbital_gap_eV": 2.69, "zero_point_energy_kJ_per_mol": 46.2, "entropy_at_298_K_J_per_mol_K": 351, "strongest_harmonic_infrared_bands_[cm⁻¹,km/mol]": [[239, 9], [308, 36], [325, 16], [648, 5], [2702, 6]], "atoms_Å": "Bi 0.000 0.000 0.000; S 0.408 0.184 -2.470; H 0.277 -1.137 -2.672; S -1.873 -1.665 -0.142; H -2.457 -1.038 -1.177"}}, {"species": "SH", "name": "sulfanyl radical", "formula": "HS", "smiles": "[SH]", "spin": "doublet", "⟨S²⟩_in_ωB97M-V": 0.753}], "run_times": ["search over shapes, conformers and spins, with the learned potential OrbMol-v2, 3 runs (2 to 7 atoms): 11 to 38 s each on 4 vCPUs (AMD EPYC).", "PBE0-D3(BJ) relaxations and vibrations, in the DFT code, 3 runs (2 to 7 atoms): 5 to 639 s each on 4 vCPUs (AMD EPYC).", "single points in four functionals, with PBE0's charges and bond orders, in the DFT code, 3 runs (2 to 7 atoms): 8 to 67 s each on 4 vCPUs (AMD EPYC).", "PBE0 single points without and with spin–orbit coupling, in the DFT code, 3 runs (2 to 7 atoms): 4 to 18 s each on 4 vCPUs (AMD EPYC).", "CCSD(T) in a triple-zeta basis, and MP2 in a quadruple-zeta one, in the DFT code (7 atoms): 19 s on 16 vCPUs (AMD EPYC).", "CCSD(T) in a triple-zeta basis, and MP2 in a quadruple-zeta one, in the DFT code (5 atoms): 60 s on 8 vCPUs (AMD EPYC).", "CCSD(T) in a triple-zeta basis, and MP2 in a quadruple-zeta one, in the DFT code (2 atoms): 4 s on 4 vCPUs (AMD EPYC).", "PBE0-D3(BJ) single points of the two unrelaxed fragments, in the DFT code (5 atoms): 7 s on 4 vCPUs (AMD EPYC)."]}